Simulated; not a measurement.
{"formula": "Al2O3", "space_group": "R-3c", "property": "a dopant's or impurity's charge states, levels and formation energy", "of": {"defect": "Si on O's site"}, "series": ["Guests on O's site in Al2O3 (R-3c)", "Si on O's site in different crystals"], "results": {"r²SCAN": {"method": {"name": "r²SCAN supercell at one k-point, searched from several starting structures in PBEsol, corrected for its size, and set against HSE06's band edges, with the energies of the states that are stable or nearly so from a larger supercell of 190 atoms", "program": "VASP 6.6.1 for the supercells and the alignment of the band edges, and our DFT code for the host's permittivities, gap in HSE06 and competing phases, with our own scripts for the search, the relaxations and the size correction", "known_error": "As it's run here, against 16 measured levels of s and p elements on a site (12 in Si or Ge), this method was 0.09 eV off on average, or 7% of the gap (34% at worst), where guessing mid-gap is 31% off. That passed our mark. It gave no value for 2 more. The tests of the method as it's run here weren't blind: the calculation, and our rules for which values count, were refined after results on those cases had been seen, though nothing was fitted to them. Formation energies were checked only for 8 interstitial 3d metals in Si, and were 0.43 eV (16%) from measured ones on average, and mostly too low.", "formation_energies": "They are VASP's, all lowered by 0.26 eV, which is our DFT code's difference from it on single points at a charge of +4, each with its own elements. That is because VASP's PAW files here are lighter. At a charge of +6 the shifted energy still lies about 0.23 eV above our DFT code's."}, "values": {"host_band_gap_in_HSE06_eV": 8.11, "stable_charges": [6, 4, 3, 1, 0, -1, -2], "further_charges_may_be_stable": true, "transition_levels": [{"charges": "+6/+4", "above_valence_band_eV": 1.61, "below_conduction_band_eV": 6.5}, {"charges": "+4/+3", "above_valence_band_eV": 4.27, "below_conduction_band_eV": 3.84}, {"charges": "+3/+1", "above_valence_band_eV": 4.87, "below_conduction_band_eV": 3.24}, {"charges": "+1/0", "above_valence_band_eV": 5.05, "below_conduction_band_eV": 3.06}, {"charges": "0/-1", "above_valence_band_eV": 5.62, "below_conduction_band_eV": 2.49}, {"charges": "-1/-2", "above_valence_band_eV": 6.78, "below_conduction_band_eV": 1.33}], "formation_energy_with_fermi_level_at_valence_band_top_eV": {"+6": -13.06, "+5": -10.84, "+4": -9.85, "+3": -5.58, "+2": -0.66, "+1": 4.16, "0": 9.21, "-1": 14.83, "-2": 21.6}, "formation_energy_with_fermi_level_in_mid_gap_eV": 6.37, "growth_for_these_energies": {"favours_the_defect": "most", "chemical_potentials_from_elements_at_0_K_eV": {"Si": 0.0, "O": -5.51}, "in_equilibrium_with": ["elemental Al", "elemental Si"]}, "unpaired_electrons": {"+6": 0, "+4": 0, "+3": 1, "+1": 1, "0": 0, "-1": 1, "-2": 0}, "capture_of_a_carrier": {"charge_before": 3, "captures": "hole", "zero_phonon_line_eV": 4.27, "relaxation_energy_eV": 1.74, "mean_phonon_energy_meV": 70, "huang_rhys_factor": 24.6, "classical_barrier_to_nonradiative_capture_eV": 0.92, "emission_peak_if_radiative_eV": 2.53, "emission_width_at_300_K_eV": 0.88}}, "bader_charges": {"method": "Bader's partition of r²SCAN's density in our DFT code, on VASP's structures and spins, in units of e. They are usually much smaller than formal charges.", "by_the_cell's_charge": {"+6": {"guest": 3.33, "atom_that_it_replaces": -1.73, "nearest_neighbours": [{"element": "O", "count": 6, "mean_charge": -1.72, "in_the_perfect_crystal": -1.73}]}, "+4": {"guest": 1.66, "atom_that_it_replaces": -1.73, "nearest_neighbours": [{"element": "O", "count": 2, "mean_charge": -1.7, "in_the_perfect_crystal": -1.73}]}, "+3": {"guest": 0.98, "atom_that_it_replaces": -1.73, "nearest_neighbours": [{"element": "O", "count": 2, "mean_charge": -1.71, "in_the_perfect_crystal": -1.73}]}, "+1": {"guest": -0.68, "atom_that_it_replaces": -1.73, "nearest_neighbours": [{"element": "Al", "count": 1, "mean_charge": 2.49, "in_the_perfect_crystal": 2.6}, {"element": "O", "count": 1, "mean_charge": -1.72, "in_the_perfect_crystal": -1.73}]}, "0": {"guest": -1.39, "atom_that_it_replaces": -1.73, "nearest_neighbours": [{"element": "Al", "count": 3, "mean_charge": 2.5, "in_the_perfect_crystal": 2.6}, {"element": "O", "count": 1, "mean_charge": -1.7, "in_the_perfect_crystal": -1.73}]}, "−1": {"guest": -2.14, "atom_that_it_replaces": -1.73, "nearest_neighbours": [{"element": "Al", "count": 4, "mean_charge": 2.51, "in_the_perfect_crystal": 2.6}]}, "−2": {"guest": -2.74, "atom_that_it_replaces": -1.73, "nearest_neighbours": [{"element": "Al", "count": 4, "mean_charge": 2.49, "in_the_perfect_crystal": 2.6}]}}}, "second_code": {"method": "Our DFT code repeated the stable states in r²SCAN as single points on VASP's structures and spins, with its own PAW files and its own energies of the elements. It then searched each for a lower electronic state, with the spin free and the atoms held. The structures, the band edges, any change in a larger supercell and any hydrogen-like estimate are taken from the first calculation, so those aren't checked.", "levels_above_valence_band": {"(+6/+4)": {"VASP_eV": 1.61, "dft_eV": 1.72, "difference_as_percent_of_the_gap": 1.4}, "(+4/+3)": {"VASP_eV": 4.27, "dft_eV": 4.3, "difference_as_percent_of_the_gap": 0.5}, "(+3/+1)": {"VASP_eV": 4.87, "dft_eV": 4.9, "difference_as_percent_of_the_gap": 0.3}, "(+1/0)": {"VASP_eV": 5.05, "dft_eV": 5.04, "difference_as_percent_of_the_gap": -0.1}, "(0/−1)": {"VASP_eV": 5.62, "dft_eV": 5.63, "difference_as_percent_of_the_gap": 0.2}, "(−1/−2)": {"VASP_eV": 6.78, "dft_eV": 6.72, "difference_as_percent_of_the_gap": -0.7}}, "formation_energy_from_the_elements_in_mid_gap": {"VASP_eV": 12.15, "dft_eV": 11.88, "difference_as_percent": -2.2}, "search_by_charge": {"+6": "It found no state more than 0.05 eV lower.", "+4": "It found no state more than 0.05 eV lower.", "+3": "It found no state more than 0.05 eV lower.", "+1": "It found no state more than 0.05 eV lower.", "0": "It found no state more than 0.05 eV lower.", "−1": "It found no state more than 0.05 eV lower.", "−2": "It found no state more than 0.05 eV lower."}}, "g0w0": {"method": "Our DFT code ran G₀W₀ from r²SCAN, without spin–orbit coupling, on the host's own cell, with a k-mesh of 3×3×3, and on the defect's closed shells, with the supercell's 80 sites and one k-point. A closed shell's quasiparticle gives the level with the atoms held, and our own code corrects that for the cell's size, taking its charge as a point. VASP's energy of the relaxation that follows is added where an electron leaves, and subtracted where one arrives. A level that takes several electrons at once is the mean of its steps. These levels weren't converged in the cell's size or checked against measurements, and a d or f level can depend strongly on the functional from which G₀W₀ starts.", "host's_gap_eV": 9.68, "levels": {"(+6/+4)": {"r²SCAN's_level_as_percent_of_HSE06's_gap": 20, "G₀W₀'s_level_above_its_valence_band_eV": 2.1, "as_percent_of_its_gap": 22, "steps": [{"from_charge": 6, "to_charge": 5, "G₀W₀'s_level_with_the_atoms_held_eV": 4.65, "r²SCAN's_relaxation_energy_in_the_first_supercell_eV": 2.16, "change_in_a_larger_supercell_eV": 0.48}, {"from_charge": 4, "to_charge": 5, "G₀W₀'s_level_with_the_atoms_held_eV": -0.5, "r²SCAN's_relaxation_energy_in_the_first_supercell_eV": 2.05, "change_in_a_larger_supercell_eV": -0.32}]}, "(+4/+3)": {"r²SCAN's_level_as_percent_of_HSE06's_gap": 53, "G₀W₀'s_level_above_its_valence_band_eV": 4.99, "as_percent_of_its_gap": 52, "steps": [{"from_charge": 4, "to_charge": 3, "G₀W₀'s_level_with_the_atoms_held_eV": 6.63, "r²SCAN's_relaxation_energy_in_the_first_supercell_eV": 1.38, "change_in_a_larger_supercell_eV": -0.26}]}, "(+3/+1)": {"r²SCAN's_level_as_percent_of_HSE06's_gap": 60, "G₀W₀'s_level_above_its_valence_band_eV": 5.52, "as_percent_of_its_gap": 57, "steps": [{"from_charge": 2, "to_charge": 3, "G₀W₀'s_level_with_the_atoms_held_eV": 2.77, "r²SCAN's_relaxation_energy_in_the_first_supercell_eV": 2.7, "change_in_a_larger_supercell_eV": -0.05}, {"from_charge": 2, "to_charge": 1, "G₀W₀'s_level_with_the_atoms_held_eV": 7.57, "r²SCAN's_relaxation_energy_in_the_first_supercell_eV": 1.89, "change_in_a_larger_supercell_eV": -0.06}]}, "(+1/0)": {"r²SCAN's_level_as_percent_of_HSE06's_gap": 62, "G₀W₀'s_level_above_its_valence_band_eV": 5.62, "as_percent_of_its_gap": 58, "steps": [{"from_charge": 0, "to_charge": 1, "G₀W₀'s_level_with_the_atoms_held_eV": 4.38, "r²SCAN's_relaxation_energy_in_the_first_supercell_eV": 1.31, "change_in_a_larger_supercell_eV": -0.08}]}, "(0/−1)": {"r²SCAN's_level_as_percent_of_HSE06's_gap": 69, "G₀W₀'s_level_above_its_valence_band_eV": 6.44, "as_percent_of_its_gap": 66, "steps": [{"from_charge": 0, "to_charge": -1, "G₀W₀'s_level_with_the_atoms_held_eV": 8.62, "r²SCAN's_relaxation_energy_in_the_first_supercell_eV": 2.04, "change_in_a_larger_supercell_eV": -0.14}]}, "(−1/−2)": {"r²SCAN's_level_as_percent_of_HSE06's_gap": 84, "G₀W₀'s_level_above_its_valence_band_eV": 7.45, "as_percent_of_its_gap": 77, "steps": [{"from_charge": -2, "to_charge": -1, "G₀W₀'s_level_with_the_atoms_held_eV": 6.19, "r²SCAN's_relaxation_energy_in_the_first_supercell_eV": 1.31, "change_in_a_larger_supercell_eV": -0.06}]}}}}, "HSE06": {"method": {"name": "HSE06 supercell at one k-point, with the atoms relaxed from where r²SCAN left them after a search in PBEsol, and corrected for its size, with r²SCAN's changes of energy in a larger supercell of 190 atoms", "program": "Our DFT code, after the semilocal runs in VASP 6.6.1, with our own scripts for the search, the relaxations and the size correction", "known_error": "As it's run here, against 18 measured levels of s and p elements on a site (13 in Si or Ge), this method was 0.08 eV off on average, or 9% of the gap (36% at worst), and mostly too high, where guessing mid-gap is 32% off. That passed our mark. The tests of the method as it's run here weren't blind: the calculation, and our rules for which values count, were refined after results on those cases had been seen, though nothing was fitted to them."}, "values": {"host_band_gap_eV": 8.12, "stable_charges": [6, 4, 3, 2, 1, 0, -1, -2], "transition_levels": [{"charges": "+6/+4", "above_valence_band_eV": 1.67, "below_conduction_band_eV": 6.45}, {"charges": "+4/+3", "above_valence_band_eV": 4.26, "below_conduction_band_eV": 3.86}, {"charges": "+3/+2", "above_valence_band_eV": 4.8, "below_conduction_band_eV": 3.32}, {"charges": "+2/+1", "above_valence_band_eV": 4.83, "below_conduction_band_eV": 3.29}, {"charges": "+1/0", "above_valence_band_eV": 4.87, "below_conduction_band_eV": 3.25}, {"charges": "0/-1", "above_valence_band_eV": 5.64, "below_conduction_band_eV": 2.48}, {"charges": "-1/-2", "above_valence_band_eV": 6.52, "below_conduction_band_eV": 1.6}], "capture_of_a_carrier": {"charge_before": 3, "captures": "hole", "zero_phonon_line_eV": 4.26, "relaxation_energy_eV": 1.85, "mean_phonon_energy_meV": 72, "huang_rhys_factor": 25.6, "classical_barrier_to_nonradiative_capture_eV": 0.79, "emission_peak_if_radiative_eV": 2.41, "emission_width_at_300_K_eV": 0.91}}}, "DD-RSH-CAM": {"method": {"name": "DD-RSH-CAM supercell at one k-point, with the atoms relaxed from where r²SCAN left them after a search in PBEsol, and corrected for its size, with r²SCAN's changes of energy in a larger supercell of 190 atoms", "program": "Our DFT code, after the semilocal runs in VASP 6.6.1, with our own scripts for the search, the relaxations and the size correction", "known_error": "As it's run here, against 16 measured levels of s and p elements on a site (13 in Si or Ge), this method was 0.10 eV off on average, or 10% of the gap (42% at worst), and mostly too high, where guessing mid-gap is 31% off. That passed our mark. It gave no value for 2 more. The tests of the method as it's run here weren't blind: the calculation, and our rules for which values count, were refined after results on those cases had been seen, though nothing was fitted to them."}, "values": {"host_band_gap_eV": 9.99, "stable_charges": [6, 4, 3, 1, 0, -1, -2], "further_charges_may_be_stable": true, "transition_levels": [{"charges": "+6/+4", "above_valence_band_eV": 3.21, "below_conduction_band_eV": 6.78}, {"charges": "+4/+3", "above_valence_band_eV": 5.55, "below_conduction_band_eV": 4.44}, {"charges": "+3/+1", "above_valence_band_eV": 6.14, "below_conduction_band_eV": 3.85}, {"charges": "+1/0", "above_valence_band_eV": 6.19, "below_conduction_band_eV": 3.8}, {"charges": "0/-1", "above_valence_band_eV": 6.97, "below_conduction_band_eV": 3.02}, {"charges": "-1/-2", "above_valence_band_eV": 7.77, "below_conduction_band_eV": 2.22}], "capture_of_a_carrier": {"charge_before": 3, "captures": "hole", "zero_phonon_line_eV": 5.55, "relaxation_energy_eV": 1.96, "mean_phonon_energy_meV": 74, "huang_rhys_factor": 26.5, "classical_barrier_to_nonradiative_capture_eV": 1.64, "emission_peak_if_radiative_eV": 3.58, "emission_width_at_300_K_eV": 0.95}}}}, "agreement": "The functionals r²SCAN, HSE06 and DD-RSH-CAM agree that this defect can turn positive (a donor level) or negative (an acceptor level), but not on its charges: in r²SCAN and DD-RSH-CAM it is stable at a charge of +6, +4, +3, +1, 0, −1 and −2; in HSE06 at +6, +4, +3, +2, +1, 0, −1 and −2. A level counts here however deep it is, and needn't dope the crystal. Further charges may be stable in r²SCAN and DD-RSH-CAM. Of the levels that can be compared, (+6/+4) differs most: r²SCAN, HSE06 and DD-RSH-CAM put it 20%, 21% and 32% of the way up their gaps, and differ by 12% of the gap. These results aren't independent: the hybrids start from r²SCAN's structures and spins, or from each other's, and try no other charge, and r²SCAN takes HSE06's band edges.", "formation_energy_from_the_elements_in_mid_gap": {"about": "The guest comes from its element at 0 K, and any atom that it replaces returns to its own, so no compound limits their chemical potentials. The Fermi level is in the middle of HSE06's gap, and each method has its own lowest charge there. The elements have r²SCAN's structures and magnetic orders in each method, but for weak moments and moves worth under 0.05 eV, and any change that r²SCAN found in a larger supercell is added in each. Unless it's noted otherwise, the r²SCAN and rev-vdW-DF2 values are VASP's, shifted by our DFT code's difference from it on single points in r²SCAN. The HSE06 value comes from the same code and supercells as its levels, with no dispersion forces. The rev-vdW-DF2 value comes from single points in VASP on r²SCAN's structures and spins, at each charge within 0.5 eV of the lowest in r²SCAN. HSE06's and rev-vdW-DF2's formation energies haven't been checked against measurements. The shift of VASP's values is 0.26 eV downwards.", "r²SCAN": {"program": "VASP, shifted towards our DFT code", "charge": 4, "energy_eV": 11.88}, "HSE06": {"program": "our DFT code", "charge": 4, "energy_eV": 11.75, "by_charge_with_fermi_level_at_valence_band_top_eV": {"+6": -7.83, "+4": -4.49, "+3": -0.23, "+2": 4.57, "+1": 9.4, "0": 14.27, "−1": 19.91, "−2": 26.43}}, "rev-vdW-DF2": {"program": "VASP, shifted towards our DFT code", "charge": 4, "energy_eV": 11.75}, "agreement": {"on_the_sign": "they agree", "spread_eV": 0.13, "spread_as_percent_of_the_mean_size": 1}}, "explaining_quantities": {"about": "These are for the first supercell, and the charges that came out stable, except those whose energy is only an estimate. Each functional relaxes from the last one's structure, and stops once it's predicted to gain under 8 meV more (16 in r²SCAN, after its first step), so distances may be a few hundredths of an Å off its own minimum, or still the last one's. One k-point can split bonds that should be equal, by as much as 6% for a soft centre in a narrow gap, and so a splitting of that size doesn't show a real distortion. A guest's move off its site may be false too. Orbitals are Kohn–Sham ones at the supercell's one k-point, which misses the band edges, and count from that functional's own valence-band top with no correction for the cell's charge, so they aren't transition levels. The nearest atoms needn't all be bonded.", "host_band_edges_on_r²SCAN's_structure_with_the_mean_potentials_aligned": {"r²SCAN": {"valence_band_top_eV": 0.0, "conduction_band_bottom_eV": 7.15}, "HSE06": {"valence_band_top_eV": -0.88, "conduction_band_bottom_eV": 7.23}}, "host_static_permittivity_in_r²SCAN_principal_values": [9.4, 9.4, 11.4], "r²SCAN": {"moments_and_shares": "within VASP's atomic spheres", "nearest_atoms_of_the_replaced_atom_Å": {"Al": [1.86, 1.86, 1.97, 1.97]}, "by_charge": {"+6": {"nearest_atoms_Å": {"O": [1.76, 1.77, 1.77, 1.77, 1.78, 1.79]}, "guest_off_its_site_Å": 1.96, "largest_move_of_a_host_atom_Å": 2.61, "the_cell's_moment_μB": 0, "highest_filled_orbital": {"eV": -0.24, "percent_on_the_guest": 0}, "lowest_empty_orbital": {"eV": 4.54, "percent_on_the_guest": 0}}, "+4": {"nearest_atoms_Å": {"O": [1.63, 1.63, 2.64, 2.66]}, "guest_off_its_site_Å": 1.2, "largest_move_of_a_host_atom_Å": 1.63, "the_cell's_moment_μB": 0, "highest_filled_orbital": {"eV": 0.73, "percent_on_the_guest": 31}, "lowest_empty_orbital": {"eV": 5.66, "percent_on_the_guest": 48}}, "+3": {"nearest_atoms_Å": {"O": [1.67, 1.68, 2.62], "Al": [2.54]}, "guest_off_its_site_Å": 1.23, "largest_move_of_a_host_atom_Å": 1.55, "the_cell's_moment_μB": 1, "moment_on_the_guest_μB": 0.25, "highest_filled_orbital": {"eV": 4.08, "percent_on_the_guest": 40}, "lowest_empty_orbital": {"eV": 6.1, "percent_on_the_guest": 39}}, "+1": {"nearest_atoms_Å": {"O": [1.83], "Al": [2.17, 2.3, 2.32]}, "guest_off_its_site_Å": 0.82, "largest_move_of_a_host_atom_Å": 0.96, "the_cell's_moment_μB": 1, "moment_on_the_guest_μB": 0.26, "highest_filled_orbital": {"eV": 3.39, "percent_on_the_guest": 38}, "lowest_empty_orbital": {"eV": 5.16, "percent_on_the_guest": 40}}, "0": {"nearest_atoms_Å": {"O": [1.95], "Al": [2.13, 2.21, 2.23]}, "guest_off_its_site_Å": 0.66, "largest_move_of_a_host_atom_Å": 0.81, "the_cell's_moment_μB": 0, "highest_filled_orbital": {"eV": 3.98, "percent_on_the_guest": 40}, "lowest_empty_orbital": {"eV": 6.07, "percent_on_the_guest": 33}}, "-1": {"nearest_atoms_Å": {"Al": [2.1, 2.11, 2.21, 2.21]}, "guest_off_its_site_Å": 0.2, "largest_move_of_a_host_atom_Å": 0.36, "the_cell's_moment_μB": 1, "moment_on_the_guest_μB": 0.26, "highest_filled_orbital": {"eV": 4.13, "percent_on_the_guest": 47}, "lowest_empty_orbital": {"eV": 5.81, "percent_on_the_guest": 44}}, "-2": {"nearest_atoms_Å": {"Al": [2.09, 2.1, 2.14, 2.22]}, "guest_off_its_site_Å": 0.27, "largest_move_of_a_host_atom_Å": 0.4, "the_cell's_moment_μB": 0, "highest_filled_orbital": {"eV": 4.84, "percent_on_the_guest": 42}, "lowest_empty_orbital": {"eV": 8.32, "percent_on_the_guest": 1}}}}, "HSE06": {"moments_and_shares": "Hirshfeld's and Voronoi's, in our DFT code", "nearest_atoms_of_the_replaced_atom_Å": {"Al": [1.86, 1.86, 1.97, 1.97]}, "by_charge": {"+6": {"nearest_atoms_Å": {"O": [1.76, 1.76, 1.77, 1.77, 1.78, 1.78]}, "guest_off_its_site_Å": 1.95, "largest_move_of_a_host_atom_Å": 2.62, "the_cell's_moment_μB": 0, "highest_filled_orbital": {"eV": -0.26, "percent_on_the_guest": 0}, "lowest_empty_orbital": {"eV": 5.69, "percent_on_the_guest": 0}}, "+4": {"nearest_atoms_Å": {"O": [1.63, 1.63, 2.65, 2.66]}, "guest_off_its_site_Å": 1.19, "largest_move_of_a_host_atom_Å": 1.63, "the_cell's_moment_μB": 0, "highest_filled_orbital": {"eV": 0.95, "percent_on_the_guest": 38}, "lowest_empty_orbital": {"eV": 6.73, "percent_on_the_guest": 44}}, "+3": {"nearest_atoms_Å": {"O": [1.67, 1.67, 2.63], "Al": [2.54]}, "guest_off_its_site_Å": 1.22, "largest_move_of_a_host_atom_Å": 1.56, "the_cell's_moment_μB": 1, "moment_on_the_guest_μB": 0.41, "highest_filled_orbital": {"eV": 4.44, "percent_on_the_guest": 40}, "lowest_empty_orbital": {"eV": 6.99, "percent_on_the_guest": 38}}, "+2": {"nearest_atoms_Å": {"O": [1.75, 1.77], "Al": [2.18, 2.27]}, "guest_off_its_site_Å": 1.09, "largest_move_of_a_host_atom_Å": 0.34, "the_cell's_moment_μB": 0, "highest_filled_orbital": {"eV": 3.53, "percent_on_the_guest": 35}, "lowest_empty_orbital": {"eV": 6.95, "percent_on_the_guest": 30}}, "+1": {"nearest_atoms_Å": {"O": [1.81], "Al": [2.18, 2.3, 2.33]}, "guest_off_its_site_Å": 0.83, "largest_move_of_a_host_atom_Å": 0.96, "the_cell's_moment_μB": 1, "moment_on_the_guest_μB": 0.4, "highest_filled_orbital": {"eV": 3.79, "percent_on_the_guest": 39}, "lowest_empty_orbital": {"eV": 6.14, "percent_on_the_guest": 39}}, "0": {"nearest_atoms_Å": {"O": [1.93], "Al": [2.15, 2.21, 2.23]}, "guest_off_its_site_Å": 0.68, "largest_move_of_a_host_atom_Å": 0.82, "the_cell's_moment_μB": 0, "highest_filled_orbital": {"eV": 4.29, "percent_on_the_guest": 39}, "lowest_empty_orbital": {"eV": 7.23, "percent_on_the_guest": 34}}, "-1": {"nearest_atoms_Å": {"Al": [2.11, 2.12, 2.23, 2.23]}, "guest_off_its_site_Å": 0.21, "largest_move_of_a_host_atom_Å": 0.37, "the_cell's_moment_μB": 1, "moment_on_the_guest_μB": 0.44, "highest_filled_orbital": {"eV": 4.57, "percent_on_the_guest": 46}, "lowest_empty_orbital": {"eV": 6.78, "percent_on_the_guest": 43}}, "-2": {"nearest_atoms_Å": {"Al": [2.1, 2.11, 2.16, 2.23]}, "guest_off_its_site_Å": 0.26, "largest_move_of_a_host_atom_Å": 0.42, "the_cell's_moment_μB": 0, "highest_filled_orbital": {"eV": 5.23, "percent_on_the_guest": 42}, "lowest_empty_orbital": {"eV": 9.29, "percent_on_the_guest": 1}}}}, "DD-RSH-CAM": {"moments_and_shares": "Hirshfeld's and Voronoi's, in our DFT code", "nearest_atoms_of_the_replaced_atom_Å": {"Al": [1.86, 1.86, 1.97, 1.97]}, "by_charge": {"+6": {"nearest_atoms_Å": {"O": [1.75, 1.75, 1.75, 1.76, 1.77, 1.77]}, "guest_off_its_site_Å": 1.96, "largest_move_of_a_host_atom_Å": 2.63, "the_cell's_moment_μB": 0, "highest_filled_orbital": {"eV": -0.28, "percent_on_the_guest": 0}, "lowest_empty_orbital": {"eV": 7.73, "percent_on_the_guest": 0}}, "+4": {"nearest_atoms_Å": {"O": [1.61, 1.61, 2.69, 2.7]}, "guest_off_its_site_Å": 1.22, "largest_move_of_a_host_atom_Å": 1.64, "the_cell's_moment_μB": 0, "highest_filled_orbital": {"eV": 1.44, "percent_on_the_guest": 43}, "lowest_empty_orbital": {"eV": 8.78, "percent_on_the_guest": 45}}, "+3": {"nearest_atoms_Å": {"O": [1.66, 1.66, 2.65], "Al": [2.54]}, "guest_off_its_site_Å": 1.25, "largest_move_of_a_host_atom_Å": 1.57, "the_cell's_moment_μB": 1, "moment_on_the_guest_μB": 0.41, "highest_filled_orbital": {"eV": 4.92, "percent_on_the_guest": 41}, "lowest_empty_orbital": {"eV": 9.05, "percent_on_the_guest": 39}}, "+1": {"nearest_atoms_Å": {"O": [1.78], "Al": [2.19, 2.31, 2.33]}, "guest_off_its_site_Å": 0.86, "largest_move_of_a_host_atom_Å": 0.99, "the_cell's_moment_μB": 1, "moment_on_the_guest_μB": 0.41, "highest_filled_orbital": {"eV": 4.2, "percent_on_the_guest": 40}, "lowest_empty_orbital": {"eV": 8.16, "percent_on_the_guest": 39}}, "0": {"nearest_atoms_Å": {"O": [1.91], "Al": [2.17, 2.21, 2.23]}, "guest_off_its_site_Å": 0.7, "largest_move_of_a_host_atom_Å": 0.85, "the_cell's_moment_μB": 0, "highest_filled_orbital": {"eV": 4.79, "percent_on_the_guest": 40}, "lowest_empty_orbital": {"eV": 9.29, "percent_on_the_guest": 33}}, "-1": {"nearest_atoms_Å": {"Al": [2.13, 2.13, 2.24, 2.24]}, "guest_off_its_site_Å": 0.2, "largest_move_of_a_host_atom_Å": 0.39, "the_cell's_moment_μB": 1, "moment_on_the_guest_μB": 0.45, "highest_filled_orbital": {"eV": 5.08, "percent_on_the_guest": 47}, "lowest_empty_orbital": {"eV": 8.8, "percent_on_the_guest": 43}}, "-2": {"nearest_atoms_Å": {"Al": [2.11, 2.12, 2.18, 2.21]}, "guest_off_its_site_Å": 0.18, "largest_move_of_a_host_atom_Å": 0.47, "the_cell's_moment_μB": 0, "highest_filled_orbital": {"eV": 5.87, "percent_on_the_guest": 43}, "lowest_empty_orbital": {"eV": 11.26, "percent_on_the_guest": 1}}}}}, "structure": {"host": {"relaxed_in": "r²SCAN", "relaxed_by": "our DFT code", "cell": {"a": 4.759, "c": 12.996}, "sites": [["Al", "12c", 0, 0, 0.1481], ["O", "18e", 0.3064, 0, 0.25]], "starting_structure": "a measured one from the Crystallography Open Database"}, "defect_in_r²SCAN": {"supercell_vectors_Å": [[-4.759, -8.244, 0.0], [-9.519, 0.0, 0.0], [-4.759, -2.748, -8.664]], "the_16_nearest_atoms_from_the_guest_by_charge_Å": {"+6": [["O", 0.73, 1.23, 1.03], ["O", -0.7, 1.26, -1.02], ["O", 0.69, -1.31, 0.98], ["O", 1.45, -0.02, -1.02], ["O", -1.47, -0.03, 1.01], ["O", -0.76, -1.28, -0.98], ["Al", -0.01, -0.03, 2.31], ["Al", 0.05, 0.04, -2.33], ["Al", 0.19, -2.81, -0.41], ["Al", -2.59, -1.19, 0.1], ["Al", 0.01, 2.84, 0.25], ["Al", 2.47, 1.44, -0.27], ["Al", 2.52, -1.39, 0.24], ["Al", -2.47, 1.52, -0.29], ["O", -1.64, 2.61, 1.05], ["O", 3.08, 0.14, 1.06]], "+4": [["O", -0.99, 1.3, -0.02], ["O", -0.99, -1.3, -0.03], ["O", 0.47, 1.44, 2.16], ["O", 0.66, -1.37, 2.19], ["O", 0.47, -1.46, -2.22], ["O", 0.66, 1.36, -2.23], ["Al", 2.15, -1.44, 0.91], ["Al", 2.14, 1.43, -0.96], ["Al", -0.26, 2.75, 0.86], ["Al", -0.25, -2.75, -0.9], ["O", -1.92, -0.12, 2.21], ["Al", -0.28, -0.01, 2.93], ["O", -1.92, 0.11, -2.26], ["Al", -0.28, 0.0, -2.96], ["Al", -2.62, -1.35, 0.86], ["Al", -2.62, 1.34, -0.9]], "+3": [["O", -0.97, 1.34, -0.22], ["O", -1.01, -1.31, -0.27], ["Al", -0.22, -0.02, 2.53], ["O", 0.51, 1.56, 2.05], ["O", 0.73, -1.49, 2.08], ["Al", 2.15, -1.43, 0.72], ["Al", 2.09, 1.37, -1.1], ["O", -1.94, -0.13, 2.03], ["Al", -0.25, 2.76, 0.68], ["O", 0.68, 1.37, -2.44], ["O", 0.49, -1.51, -2.43], ["Al", -0.25, -2.74, -1.09], ["Al", -2.6, -1.36, 0.65], ["Al", -0.25, -0.01, -3.08], ["O", -1.91, 0.11, -2.43], ["Al", -2.59, 1.33, -1.07]], "+1": [["O", 1.06, -0.16, -1.48], ["Al", 0.87, 1.98, 0.16], ["Al", 0.45, -1.63, 1.56], ["Al", -2.15, -0.09, -0.87], ["O", -1.23, 1.22, -1.75], ["O", 2.12, -1.37, 0.65], ["O", -1.3, -1.63, -1.61], ["O", 2.36, 1.23, 0.65], ["Al", -2.05, -0.16, 1.92], ["Al", 2.83, -0.13, -0.7], ["Al", 0.36, -1.56, -2.46], ["O", -2.71, 1.13, 0.57], ["O", 1.16, -0.24, 2.79], ["Al", 0.3, 1.27, -2.8], ["O", -2.71, -1.39, 0.59], ["O", -0.43, 3.01, 0.63]], "0": [["O", 1.14, -0.07, -1.58], ["Al", 0.89, 1.94, 0.02], ["Al", 0.62, -1.56, 1.44], ["Al", -2.0, 0.08, -0.97], ["Al", -1.94, -0.1, 1.74], ["O", -1.15, 1.37, -1.93], ["O", -1.21, -1.57, -1.74], ["O", 2.3, -1.34, 0.56], ["O", 2.45, 1.31, 0.53], ["Al", 0.45, -1.47, -2.56], ["O", -2.68, 1.25, 0.47], ["Al", 2.89, -0.07, -0.8], ["O", -2.67, -1.34, 0.49], ["O", 1.3, -0.17, 2.74], ["O", -0.24, -2.98, 0.53], ["O", -1.13, 1.4, 2.53]], "-1": [["Al", 0.93, 1.66, -0.91], ["Al", 0.93, -1.66, 0.9], ["Al", -1.73, -0.14, 1.38], ["Al", -1.73, 0.13, -1.38], ["O", 1.55, 0.15, -2.29], ["O", 1.56, -0.15, 2.29], ["O", -0.96, 1.48, 2.19], ["O", -0.96, -1.49, -2.19], ["O", -0.77, 1.44, -2.31], ["O", -0.77, -1.45, 2.31], ["O", -2.5, 1.33, -0.03], ["O", -2.51, -1.34, 0.03], ["O", 2.54, 1.33, -0.05], ["O", 2.54, -1.34, 0.04], ["O", 0.01, 2.99, -0.04], ["O", 0.01, -3.0, 0.03]], "-2": [["Al", 0.89, 1.55, -1.08], ["Al", 0.96, -1.76, 0.61], ["Al", -1.7, -0.19, 1.29], ["Al", -1.64, 0.03, -1.49], ["O", 1.66, -0.25, 2.2], ["O", -0.8, -1.54, 2.19], ["O", -2.5, 1.29, -0.19], ["O", -1.06, 1.5, 2.14], ["O", 2.57, 1.25, -0.23], ["O", -2.49, -1.41, -0.13], ["O", 1.56, 0.1, -2.46], ["O", -0.74, 1.39, -2.46], ["O", 2.58, -1.41, -0.15], ["O", 0.0, 2.95, -0.22], ["Al", 0.68, 1.22, 2.67], ["O", -0.96, -1.59, -2.38]]}}}, "notes": {"on all the methods": ["Charges from +6 to −2 were calculated, in a supercell of 80 atoms whose images lie 9.5 Å apart. There, at one mean-value k-point, away from Γ, VASP relaxed 173 defect structures with PBEsol, and then, with r²SCAN, the best at each charge that the defect held. A relaxation stops, often at its first step in the second functional, once it is predicted to gain under 4 meV more in the first or 8 meV in the second (16 after its first step), and that gain is counted. One that runs out of steps may have up to 50 meV left. The size correction (after Kumagai and Oba) uses a static permittivity of 9.4 to 11.4 by axis. Of the structures in PBEsol, 84 began from random distortions, at charges of +6, +5, +4, +3, +2, +1, 0, −1 and −2. Where PBEsol left other forms near the best there, the lowest few were relaxed in r²SCAN too. Last, 17 in PBEsol began from the best structure of a nearby charge, which led to a lower state at a charge of +3. That stage, with its finds carried to nearby charges, lowered the first supercell's own state by 0.20 eV at +6, 0.59 eV at +5, 1.29 eV at +4 and 1.28 eV at +3. Since the first supercell's size can decide between close structures, four more of them, at charges of +6 and +5, were relaxed in r²SCAN in a larger one too. For the charge +6 such a structure lies 0.12 eV (1% of HSE06's gap) below the earlier choice there, and 0.20 eV above it in the first supercell. It takes that one's place in both cells. A structure that was replaced didn't go on to the hybrids, in which it could be the lower.", "Only the nearest neighbours are listed, so longer bonds may be left out.", "Every value leaves out spin–orbit coupling, which in r²SCAN hardly changes the host's gap.", "The host was relaxed with its symmetry kept. On a coarser k-mesh that both codes took, VASP's gap with the supercell's PAW files differs from our DFT code's in HSE06 by −0.025 eV (−0.3%), and in DD-RSH-CAM by −0.117 eV (−1.2%). The conduction-band bottom is set by our DFT code's gap, so depths below it from VASP's cells would change by as much against VASP's own.", "DD-RSH-CAM's share of exact exchange comes from the electronic permittivity in r²SCAN, and wasn't made self-consistent. Fitted to the screening in the random-phase approximation on r²SCAN's bands, its inverse range is 1.56 Å⁻¹.", "The search can still miss a lower structure. In 91 settled defects of a random sample, twelve further random starting structures at each charge that they held lowered the least energy at some Fermi level by over 0.1 eV in 11, in r²SCAN's first supercell. The median of those falls was 0.4 eV (17% of the gap), and the largest 1.9 eV. Counting unstable charges too, 27 of 424 states fell by over 0.1 eV. This record's values include no such further random structures.", "At a charge of +6, the search's last stage replaced its earlier state, for a gain of under 0.5 eV. That earlier state could still be the lower in a larger supercell or a hybrid.", "To scale any error here, 0.1 eV is 1.2% of this crystal's gap in HSE06. The tests and other runs of ours that the methods' notes cite mostly used earlier builds of the programs."], "on r²SCAN": ["Aligned by the mean electrostatic potential, HSE06's valence-band top lies 0.88 eV below r²SCAN's, and its conduction-band bottom 0.07 eV above r²SCAN's, whose gap is 7.15 eV with the supercell's settings. Unless it is said below, a deep level stays put while those edges move, so its depth changes by that edge's shift.", "With r²SCAN, VASP also relaxed the states that are stable or nearly so in a larger supercell, of 190 atoms whose images lie 12.7 Å apart, and corrected them likewise. That changed their energies by +0.13 eV at +6, +0.60 eV at +5, +0.29 eV at +4, +0.02 eV at +3, −0.03 eV at +2, −0.09 eV at +1, −0.17 eV at 0, −0.31 eV at −1 and −0.36 eV at −2. The results include those changes, while the structures are the first cell's. Any other charge takes the change of the nearest one that was repeated, or of that one's earlier structure where the larger cell chose another. Counting from the valence-band top, and with the structures that the larger cell chose, the first cell alone gave (+6/+4) at 1.53 eV; (+4/+3) at 4.53 eV; (+3/+1) at 4.93 eV; (+1/0) at 5.12 eV; (0/−1) at 5.76 eV; (−1/−2) at 6.83 eV. A still larger cell might move (+4/+3), (0/−1) and the formation energy by up to as much again, either way.", "The level (+6/+4) takes more than one electron at once (negative U), and there the charge +5 lies 0.62 eV higher. The level (+3/+1) takes more than one electron at once, but there the charge +2 lies 0.05 eV higher, so near that a negative U isn't shown.", "At a charge of −2, it has 4 Al at 2.09 to 2.22 Å, where O had 4 Al at 1.86 to 1.97 Å, and lies 0.3 Å off the site. At a charge of −1, with one unpaired electron and 48% of the atoms' spin on one Si, it has 4 Al at 2.10 to 2.21 Å, where O had 4 Al at 1.86 to 1.97 Å. At a charge of 0, it has 1 O at 1.95 Å and 3 Al at 2.13 to 2.23 Å, where O had 4 Al at 1.86 to 1.97 Å (of which 1 Al is now 2.60 Å away), and lies 0.7 Å off the site, and one Al atom has moved 0.8 Å away from the defect's site. At a charge of +1, with one unpaired electron and 42% of the atoms' spin on one Si, it has 1 O at 1.83 Å and 1 Al at 2.17 Å, where O had 4 Al at 1.86 to 1.97 Å (of which 3 Al are now 2.30 to 2.81 Å away), and lies 0.8 Å off the site, and one Al atom has moved 1.0 Å away from the defect's site. At a charge of +3, with one unpaired electron and 45% of the atoms' spin on one Si, it has 2 O at 1.67 Å, where O had 4 Al at 1.86 to 1.97 Å (of which 4 Al are now 2.54 to 3.09 Å away), and lies 1.2 Å off the site, and 2 Al atoms have moved 1.4 to 1.6 Å away from the defect's site.", "At a charge of +2 it or the atoms near it can rearrange, but the best such structure that was found misses being stable by 0.05 eV where it comes nearest: it has 2 O at 1.78 Å, where O had 4 Al at 1.86 to 1.97 Å (of which 4 Al are now 2.18 to 2.99 Å away), and lies 1.1 Å off the site.", "At a charge of +3 the defect can capture a hole from the valence-band top, which frees 4.27 eV. The atoms then move, by 2.0 amu^½ Å in mass-weighted distance, and give 1.74 eV to phonons, so the emission peaks at 2.53 eV. That relaxation includes its change of −0.01 eV from the first supercell to the larger one in r²SCAN, since that cell changed the two charges' energies unequally. Of the first supercell's 1.75 eV, 0.60 eV is the correction for the cell's size, mostly for the ions' polarisation beyond it. The motion and its forces are only those within the cell. By the forces that set off that motion, the phonons' mean energy is 70 meV, and so the Huang–Rhys factor is 25. That makes the band 0.82 eV wide at half its height in the cold, and 0.88 eV at 300 K. The two states' parabolas cross 0.92 eV up, which is the classical barrier to capture without light. Any error in HSE06's gap passes into these energies. Stiff modes rule the phonons' mean energy, so the Huang–Rhys factor is a lower bound. The hole is taken from its band's edge, though by this method it first traps itself in this crystal, by 0.80 eV, which would lower the zero-phonon line by as much. In our tests of an earlier version of this method in GaN, emission peaks were 0.15 to 0.9 eV too low, or 4 to 26% of its gap.", "At a charge of +6 the correction for the cell's size is 7.6 eV. It takes the charge as a point, and hasn't been tested here at so high a charge, so what rests on that state is less sure than usual.", "O₂ is taken as no richer than at 1000 K and 1 bar, and all else is at 0 K. With the Fermi level less than 2.46 eV above the valence-band top its energy is below zero, so it would form until it had pushed the Fermi level back.", "The size correction reaches 7.6 eV in the first supercell, so the energy at a charge of +6, +5, +4 and +3 is less sure. Its structure at a charge of +6 and +4 isn't described here, and may differ by bonds that are broken or made. HSE06 often makes so wide a gap too narrow, by a few tenths of an eV or, in the widest, by over 2 eV, so levels may lie further from one edge or both than is given, and one just inside the true gap may be missed. The edges' error also passes into the formation energies of charged states, and of those with a shallow or localised carrier.", "The chemical potentials rest on energies at 0 K in r²SCAN, by our DFT code, of the elements, the host and any competing phases, each relaxed within its symmetry and searched for lower magnetic states in small cells. Those phases were picked from lists of known and predicted crystals by earlier calculations and learned potentials' estimates, so one may have been missed. Unmeasured cells that seem to be only the host with a little of the guest weren't counted."], "on HSE06": ["Our DFT code then relaxed the perfect cell and nine of the defect's structures in HSE06, on the same lattice. The perfect cell's atoms hardly moved. The valence-band top and the gap of 8.12 eV are HSE06's by our DFT code for the crystal's own cell, whose atoms were relaxed likewise, but on a k-mesh and with its symmetry kept. That widened the gap by 0.01 eV.", "At each structure's end our DFT code searched for a lower electronic state, with the net spin free. The atoms were held in that search, so it can miss a state that is lower only once they have moved. For the states that count it found none more than 0.03 eV lower.", "With r²SCAN, VASP also relaxed the states that are stable or nearly so in a larger supercell, of 190 atoms whose images lie 12.7 Å apart, and corrected them likewise. That changed their energies by +0.13 eV at +6, +0.60 eV at +5, +0.29 eV at +4, +0.02 eV at +3, −0.03 eV at +2, −0.09 eV at +1, −0.17 eV at 0, −0.31 eV at −1 and −0.36 eV at −2. HSE06 wasn't run in that cell, and its energies at those charges are given the same changes. A still larger cell might move a level by up to as much again, either way. Any other charge takes the change of the nearest one that was repeated, or of that one's earlier structure where the larger cell chose another.", "As the Fermi level rises through the gap, the defect's charge goes from +6 to +4, then +3, then +2, then +1, then 0, then −1, then −2. (+6/+4) lies 1.67 eV above the valence-band top and 6.45 eV below the conduction-band bottom. It takes more than one electron at once (negative U), and there the charge +5 lies 0.68 eV higher. (+4/+3) lies 4.26 eV above the valence-band top and 3.86 eV below the conduction-band bottom. (+3/+2) lies 4.80 eV above the valence-band top and 3.32 eV below the conduction-band bottom. (+2/+1) lies 4.83 eV above the valence-band top and 3.29 eV below the conduction-band bottom. (+1/0) lies 4.87 eV above the valence-band top and 3.25 eV below the conduction-band bottom. (0/−1) lies 5.64 eV above the valence-band top and 2.48 eV below the conduction-band bottom. (−1/−2) lies 6.52 eV above the valence-band top and 1.60 eV below the conduction-band bottom.", "Counting from the valence-band top, the study from r²SCAN's energies, in HSE06's gap of 8.11 eV on r²SCAN's structure, has (+6/+4) at 1.61 eV; (+4/+3) at 4.27 eV; (+3/+1) at 4.87 eV; (+1/0) at 5.05 eV; (0/−1) at 5.62 eV; (−1/−2) at 6.78 eV.", "At a charge of −2, it has 4 Al at 2.10 to 2.23 Å, where O had 4 Al at 1.86 to 1.97 Å, and lies 0.3 Å off the site. At a charge of −1, with one unpaired electron and 45% of the atoms' spin on one Si, it has 4 Al at 2.11 to 2.23 Å, where O had 4 Al at 1.86 to 1.97 Å. At a charge of 0, it has 1 O at 1.93 Å and 3 Al at 2.15 to 2.23 Å, where O had 4 Al at 1.86 to 1.97 Å (of which 1 Al is now 2.63 Å away), and lies 0.7 Å off the site, and one Al atom has moved 0.8 Å away from the defect's site. At a charge of +1, with one unpaired electron and 40% of the atoms' spin on one Si, it has 1 O at 1.81 Å and 1 Al at 2.18 Å, where O had 4 Al at 1.86 to 1.97 Å (of which 3 Al are now 2.30 to 2.83 Å away), and lies 0.8 Å off the site, and one Al atom has moved 1.0 Å away from the defect's site. At a charge of +2, it has 2 O at 1.76 Å, where O had 4 Al at 1.86 to 1.97 Å (of which 4 Al are now 2.18 to 3.01 Å away), and lies 1.1 Å off the site.", "The defect's own relaxation in HSE06 gained 0.01 eV at +6, 0.02 eV at +5, 0.01 eV at +4, 0.01 eV at +3, 0.01 eV at +2, 0.01 eV at +1, 0.01 eV at 0, 0.01 eV at −1 and 0.03 eV at −2.", "At a charge of +3 the defect can capture a hole from the valence-band top, which frees 4.26 eV. The atoms then move, by 2.0 amu^½ Å in mass-weighted distance, and give 1.85 eV to phonons, so the emission peaks at 2.41 eV. Of that relaxation, 0.61 eV is the correction for the cell's size, mostly for the ions' polarisation beyond it. The motion and its forces are only those within the cell. By the forces that set off that motion, the phonons' mean energy is 72 meV, and so the Huang–Rhys factor is 26. That makes the band 0.86 eV wide at half its height in the cold, and 0.91 eV at 300 K. The two states' parabolas cross 0.79 eV up, which is the classical barrier to capture without light. Any error in HSE06's gap passes into these energies. Stiff modes rule the phonons' mean energy, so the Huang–Rhys factor is a lower bound. This hybrid's light, as it's calculated here, wasn't checked against measurement.", "At a charge of +6 the correction for the cell's size is 6.4 eV. It takes the charge as a point, and hasn't been tested here at so high a charge, so what rests on that state is less sure than usual.", "The charges +2 and +1 are stable by 0.02 eV at most, which is within this method's error, so they may not all be stable. HSE06 often makes so wide a gap too narrow, by a few tenths of an eV or, in the widest, by over 2 eV, so levels may lie further from one edge or both than is given, and one just inside the true gap may be missed."], "on DD-RSH-CAM": ["Our DFT code then relaxed the perfect cell and nine of the defect's structures in DD-RSH-CAM, on the same lattice. The perfect cell's atoms hardly moved. The valence-band top and the gap of 9.99 eV are DD-RSH-CAM's by our DFT code for the crystal's own cell, whose atoms were relaxed likewise, but on a k-mesh and with its symmetry kept. That widened the gap by 0.01 eV. DD-RSH-CAM's share of exact exchange falls from 100% at short range to 32% at long range, which is the inverse of the crystal's electronic permittivity, and is half way between at 0.3 Å.", "At each structure's end our DFT code searched for a lower electronic state, with the net spin free. The atoms were held in that search, so it can miss a state that is lower only once they have moved. For the states that count it found none more than 0.03 eV lower.", "With r²SCAN, VASP also relaxed the states that are stable or nearly so in a larger supercell, of 190 atoms whose images lie 12.7 Å apart, and corrected them likewise. That changed their energies by +0.13 eV at +6, +0.60 eV at +5, +0.29 eV at +4, +0.02 eV at +3, −0.03 eV at +2, −0.09 eV at +1, −0.17 eV at 0, −0.31 eV at −1 and −0.36 eV at −2. DD-RSH-CAM wasn't run in that cell, and its energies at those charges are given the same changes. A still larger cell might move a level by up to as much again, either way. Any other charge takes the change of the nearest one that was repeated, or of that one's earlier structure where the larger cell chose another.", "As the Fermi level rises through the gap, the defect's charge goes from +6 to +4, then +3, then +1, then 0, then −1, then −2. (+6/+4) lies 3.21 eV above the valence-band top and 6.78 eV below the conduction-band bottom. It takes more than one electron at once (negative U), and there the charge +5 lies 0.86 eV higher. (+4/+3) lies 5.55 eV above the valence-band top and 4.44 eV below the conduction-band bottom. (+3/+1) lies 6.14 eV above the valence-band top and 3.85 eV below the conduction-band bottom. It takes more than one electron at once, but there the charge +2 lies 0.01 eV higher, so near that a negative U isn't shown. (+1/0) lies 6.19 eV above the valence-band top and 3.80 eV below the conduction-band bottom. (0/−1) lies 6.97 eV above the valence-band top and 3.02 eV below the conduction-band bottom. (−1/−2) lies 7.77 eV above the valence-band top and 2.22 eV below the conduction-band bottom.", "Counting from the valence-band top, the study from r²SCAN's energies, in HSE06's gap of 8.1 eV, has (+6/+4) at 1.61 eV; (+4/+3) at 4.27 eV; (+3/+1) at 4.87 eV; (+1/0) at 5.05 eV; (0/−1) at 5.62 eV; (−1/−2) at 6.78 eV. That puts (+6/+4) 6.50 eV, (+4/+3) 3.84 eV, (+3/+1) 3.24 eV, (+1/0) 3.06 eV, (0/−1) 2.49 eV and (−1/−2) 1.33 eV below HSE06's conduction-band bottom.", "At a charge of −2, it has 4 Al at 2.11 to 2.21 Å, where O had 4 Al at 1.86 to 1.97 Å. At a charge of −1, with one unpaired electron and 45% of the atoms' spin on one Si, it has 4 Al at 2.13 to 2.24 Å, where O had 4 Al at 1.86 to 1.97 Å. At a charge of 0, it has 1 O at 1.91 Å and 3 Al at 2.17 to 2.23 Å, where O had 4 Al at 1.86 to 1.97 Å (of which 1 Al is now 2.66 Å away), and lies 0.7 Å off the site, and one Al atom has moved 0.8 Å away from the defect's site. At a charge of +1, with one unpaired electron and 41% of the atoms' spin on one Si, it has 1 O at 1.78 Å, where O had 4 Al at 1.86 to 1.97 Å (of which 4 Al are now 2.19 to 2.87 Å away), and lies 0.9 Å off the site, and one Al atom has moved 1.0 Å away from the defect's site. At a charge of +3, with one unpaired electron and 40% of the atoms' spin on one Si, it has 2 O at 1.66 Å, where O had 4 Al at 1.86 to 1.97 Å (of which 4 Al are now 2.54 to 3.11 Å away), and lies 1.3 Å off the site, and 2 Al atoms have moved 1.4 to 1.6 Å away from the defect's site.", "At a charge of +2 it can rearrange, but the best such structure that was found misses being stable by 0.01 eV where it comes nearest: it has 2 O at 1.74 Å, where O had 4 Al at 1.86 to 1.97 Å (of which 4 Al are now 2.19 to 3.04 Å away), and lies 1.1 Å off the site.", "The defect's own relaxation in DD-RSH-CAM gained 0.07 eV at +6, 0.07 eV at +5, 0.05 eV at +4, 0.04 eV at +3, 0.06 eV at +2, 0.05 eV at +1, 0.06 eV at 0, 0.06 eV at −1 and 0.14 eV at −2.", "At a charge of +3 the defect can capture a hole from the valence-band top, which frees 5.55 eV. The atoms then move, by 2.1 amu^½ Å in mass-weighted distance, and give 1.96 eV to phonons, so the emission peaks at 3.58 eV. Of that relaxation, 0.64 eV is the correction for the cell's size, mostly for the ions' polarisation beyond it. The motion and its forces are only those within the cell. By the forces that set off that motion, the phonons' mean energy is 74 meV, and so the Huang–Rhys factor is 27. That makes the band 0.90 eV wide at half its height in the cold, and 0.95 eV at 300 K. The two states' parabolas cross 1.6 eV up, which is the classical barrier to capture without light. Any error in DD-RSH-CAM's gap passes into these energies. Stiff modes rule the phonons' mean energy, so the Huang–Rhys factor is a lower bound. This hybrid's light, as it's calculated here, wasn't checked against measurement.", "At a charge of +6 the correction for the cell's size is 6.3 eV. It takes the charge as a point, and hasn't been tested here at so high a charge, so what rests on that state is less sure than usual.", "In our tests on oxides of Zn, Cd or main-group metals, DD-RSH-CAM's gap was usually wider than the measured one, in nine of them by 0.7 eV on average. So this gap may be too wide, and levels may lie nearer one edge or both than is given."]}, "run_times": ["HSE06 single point, with a search for lower states, in our DFT code, 2 runs (80 atoms): 145 to 182 s each on 8 vCPUs (AMD EPYC, Intel Xeon).", "HSE06 relaxation, with a search for lower states, in our DFT code, 3 runs (80 atoms): 60 to 488 s each on 8 vCPUs (AMD EPYC, Intel Xeon).", "HSE06 band edges of the host in our DFT code (10 atoms): 10 s on 16 vCPUs (AMD EPYC).", "HSE06 relaxation of the host's own cell in our DFT code (10 atoms): 27 s on 8 vCPUs (Intel Xeon).", "HSE06 band edges of the host in our DFT code (10 atoms): 23 s on 8 vCPUs (AMD EPYC).", "HSE06 relaxation, with a search for lower states, in our DFT code, 7 runs (80 atoms): 13 to 26 s each on one H200.", "DD-RSH-CAM single point, with a search for lower states, in our DFT code, 2 runs (80 atoms): 190 to 252 s each on 8 vCPUs (AMD EPYC, Intel Xeon).", "DD-RSH-CAM relaxation, with a search for lower states, in our DFT code, 3 runs (80 atoms): 142 to 755 s each on 8 vCPUs (AMD EPYC, Intel Xeon).", "DD-RSH-CAM band edges of the host in our DFT code (10 atoms): 16 s on 16 vCPUs (AMD EPYC).", "DD-RSH-CAM relaxation of the host's own cell in our DFT code (10 atoms): 128 s on 8 vCPUs (Intel Xeon).", "DD-RSH-CAM band edges of the host in our DFT code (10 atoms): 110 s on 8 vCPUs (Intel Xeon).", "DD-RSH-CAM relaxation, with a search for lower states, in our DFT code, 7 runs (80 atoms): 18 to 30 s each on one H200.", "HSE06 single point of a reference in our DFT code, 2 runs (2 atoms): 10 to 11 s each on 8 vCPUs (AMD EPYC).", "r²SCAN single point, with a search for lower states, in our DFT code, 8 runs (80 atoms): 24 to 61 s each on 8 vCPUs (AMD EPYC, Intel Xeon).", "r²SCAN single point of a reference in our DFT code, 2 runs (2 atoms): 3 to 9 s each on 8 vCPUs (AMD EPYC).", "G₀W₀ of the host in our DFT code (10 atoms): 29 s on 16 vCPUs (Intel Xeon).", "G₀W₀ of a doped supercell in our DFT code, 5 runs (80 atoms): 23 to 89 s each on 16 vCPUs (AMD EPYC, Intel Xeon)."]}